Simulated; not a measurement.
{"formula": "CaMg2Bi2", "space_group": "P-3m1", "property": "an insulator's quasiparticle gap, with spin–orbit coupling", "method": {"name": "G₀W₀ with spin–orbit coupling, starting from the crystal as relaxed in r²SCAN+rVV10", "program": "dft", "run_in": "G₀W₀ with spin–orbit coupling", "as_run": ["G₀W₀ from r²SCAN, by the DFT code, on the structure that r²SCAN+rVV10 relaxed in the DFT code, with the screening's full dependence on frequency and without phonons. Each band edge is then moved as spin–orbit coupling moves it in r²SCAN."], "by_quantity": ["band gap, least direct gap: G₀W₀ from r²SCAN, plus r²SCAN's shift by spin–orbit coupling"], "in_general": "One step of many-body perturbation theory corrects the band edges, usually r²SCAN's. With elements beyond Ni, each then moves as spin–orbit coupling moves it in r²SCAN. Excitons and phonons are left out. On 23 heavy-atom crystals it missed measured gaps by 0.2 eV on average and 0.9 at worst, mostly too wide. Beyond those, CsF's was 0.8 too narrow. Copper's filled d levels make gaps about 1 eV too narrow, probably partly because our basis is incomplete. The DFT code calculates the quasiparticle levels, and r²SCAN's with and without the coupling. Our own scripts extrapolate the first in plane waves and k-points, interpolate them onto the crystal's denser bands, and add the coupling's effect.", "caveats": ["No parameter was fitted to measurement, but r²SCAN is G₀W₀'s usual start here because it came nearest to measured gaps in tests, which may have included this crystal."]}, "notes": ["G₀W₀ from r²SCAN, by the DFT code, on the structure that r²SCAN+rVV10 relaxed in the DFT code, with the screening's full dependence on frequency and without phonons. Each band edge is then moved as spin–orbit coupling moves it in r²SCAN."], "structure": {"cell": {"a": 4.735, "c": 7.652}, "sites": [["Ca", "1a", 0, 0, 0], ["Mg", "2d", "1/3", "2/3", 0.3715], ["Bi", "2d", "1/3", "2/3", 0.7591]], "relaxed_in": "r²SCAN+rVV10", "starting_structure": "a measured one from the Crystallography Open Database"}, "values": {"band_gap_by_G₀W₀_plus_r²SCAN's_shift_by_spin–orbit_coupling_in_eV": 0.94, "least_direct_gap_by_G₀W₀_plus_r²SCAN's_shift_by_spin–orbit_coupling_in_eV": 0.94, "excess_of_the_least_direct_gap_over_the_band_gap_by_G₀W₀_plus_r²SCAN's_shift_by_spin–orbit_coupling_in_eV": 0}, "notes_on_the_results": {"notes": ["Band gap in G₀W₀, with spin–orbit coupling: 0.94 eV, direct, at Γ.", "Without the coupling the band gap is 1.48 eV, direct, at Γ. In r²SCAN+rVV10 the conduction-band bottom lies elsewhere, at M. G₀W₀ puts the band there 0.17 eV above its own bottom. The steps and the error that follow are of that gap.", "In r²SCAN without rVV10, G₀W₀'s two edge states lie 1.18 eV apart. With bare exact exchange in place of r²SCAN's exchange and correlation they would lie 5.3 eV apart, so screening takes back 3.8 eV. The quasiparticles' weights Z are 0.78 at the top and 0.79 at the bottom.", "Convergence: 100 k-points, with the screening and the empty bands cut off at 100 eV, give an unconverged 1.43 eV. Extrapolating the mesh, from 64 and 100 points, changes that by +0.05 eV. Extrapolating the basis, by runs with harder PAW files and cutoffs of up to 260 eV on a coarser mesh, and by a remainder that is fitted to higher cutoffs in small cells, changes it by 0.00 eV. The numerical error is about ±0.07 eV, mostly from the basis."], "on_the_method": {"caveats": ["The numerical error is about ±0.07 eV, mostly from the basis."], "uncertainty_of_the_calculation": {"band gap": "0.07 eV"}}}, "run_times": {"this_calculation": ["G₀W₀@r²SCAN quasiparticle energies with their ground state, 5 runs (5 atoms): from 6 s (4 k-points, 367 bands, 100 eV screening cutoff) to 28 s (4×4×4 k-mesh, 367 bands, 100 eV screening cutoff) on 4 vCPUs (Intel Xeon), summing to 81 s.", "G₀W₀@r²SCAN quasiparticle energies with their ground state (5 atoms, 100 k-points, 367 bands, 100 eV screening cutoff): 48 s on 16 vCPUs (Intel Xeon).", "r²SCAN+rVV10 single point with band energies (5 atoms, 75 k-points, bands at 15 k-points): 6 s on 4 vCPUs (Intel Xeon).", "r²SCAN single point, 2 runs (5 atoms): 6 s (75 k-points) and 9 s (288 k-points) on 4 vCPUs (Intel Xeon).", "r²SCAN single point with band energies, 2 runs (5 atoms, 75 k-points): 6 s (bands at 25 k-points) and 10 s (bands at 68 k-points) on 4 vCPUs (Intel Xeon).", "r²SCAN+SOC single point with band energies (5 atoms, 75 k-points, with a search for the band edges over many further k-points): 5 s on 16 vCPUs (AMD EPYC).", "Together these used 22 vCPU-minutes."]}}